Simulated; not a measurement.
{"formula": "PbO2", "space_group": "Pa-3", "property": "plasma frequency and Fermi velocity", "method": {"name": "r²SCAN", "program": "The DFT code and BoltzTraP2 26.3.1", "known_error": "In our tests on 28 metals, its plasma frequencies missed the measured ones by 13% in the median and were mostly too high, most of all in the magnets Fe and FeSn, at 1.7 and 2.6 times the measured."}, "notes": ["BoltzTraP2 interpolated the bands from 195 irreducible k-points. The sums over the Fermi surface are at 300 K, without spin–orbit coupling. The plasma frequency is Drude's, unscreened. All electrons are taken to have one mean free path λ, which isn't calculated. Correlations that make electrons heavier are left out."], "caution": "Some of these results are doubtful; see the notes after them.", "structure": {"cell": {"a": 5.367}, "sites": [["Pb", "4a", 0, 0, 0], ["O", "8c", 0.337, 0.337, 0.337]], "relaxed_in": "r²SCAN", "starting_structure": "a calculated one from the Materials Cloud three-dimensional crystals database, as copied in the data set Massive Atomic Diversity"}, "values": {"plasma_frequency_eV": 0.5, "rms_fermi_velocity_1e5_m_per_s": 1.91, "resistivity_times_mean_free_path_1e-16_ohm_m2": 514}, "ground_state": {"method": "r²SCAN", "program": "dft", "energy_above_hull_meV_per_atom": 35, "magnetic_order": "none"}, "notes_on_the_results": {"notes": ["In this method it has few carriers, whose number rests on a slight overlap of the bands, so these figures are only rough.", "The remaining notes are on the crystal's structure and ground state.", "The crystal lies 35 meV per atom above another structure of this formula, a measured one (COD 9014175) in space group P4_2/mnm.", "The ground state's bands, in r²SCAN, touch or overlap only slightly, and that functional can close a real gap."]}, "run_times": {"this_property": ["r²SCAN single point with band energies (12 atoms, 432 k-points, bands at 35 k-points): 12 s on 4 vCPUs (AMD EPYC).", "r²SCAN single point with band energies, 4 runs (12 atoms, 432 k-points): from 6 s (bands at 88 k-points) to 10 s (bands at 320 k-points) on 16 vCPUs (AMD EPYC), summing to 32 s.", "BoltzTraP2, band interpolation and Boltzmann transport, 3 runs (12 atoms, 6 bands): from 2 s (35 irreducible k-points) to 3 s (195 irreducible k-points) on 4 vCPUs (Intel Xeon), summing to 8 s.", "Together these used 9.9 vCPU-minutes."]}}